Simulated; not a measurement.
{"title": "A matched pair for the selective deposition of HfO₂: Hf(NO₃)₄, with BuSH as the inhibitor, on W(110) and on Si₃N₄", "precursor": "Hf(NO₃)₄ [tetrakis(nitrato)hafnium]", "inhibitor": "BuSH [butanethiol]", "co-reactant": "H₂O [water]", "series": ["Selective deposition: each precursor, after BuSH [butanethiol], on two surfaces. The first is bare W(110), and the second is amorphous Si₃N₄ with 4.3 NH₂ and 4.3 NH per nm²", "Selective deposition: Hf(NO₃)₄ [tetrakis(nitrato)hafnium], after each inhibitor, on two surfaces. The first is bare W(110), and the second is amorphous Si₃N₄ with 4.3 NH₂ and 4.3 NH per nm²"], "method": "Plane-wave PAW DFT, on periodic slabs. Learned potentials quenched any glass and proposed the poses and paths, and r²SCAN+rVV10 refined the lowest, so it gives the structures, bond lengths and charges. The other functionals' energies are single points on those structures, with hybrids only where the slab has a gap. A lower pose or path may exist, and only a few sorts of first reaction were searched. On a layer those were up to three sorts at what is left of the surface, and one attack on the inhibitor.", "known_errors": "Such calculations failed our test of whether they predict a measured selectivity. A kinetic rule, which we fixed beforehand, turned their energies into a call of growth on one surface, on the other, or with no selectivity. It was right for 22 of 50 published cases (44%), where always saying “no selectivity” is right for 25. Of the 25 selective cases it got 6 and had 3 backwards, and it called 9 of the other 25 selective. Where all the functionals agreed it was right for 19 of 38. On 24 further cases it got 11, as does that same guess. This tests the slabs, the energies and that rule together, and says nothing of any one energy's accuracy. The simpler comparisons of rates that are given here weren't tested themselves, and neither they nor the methods' agreement should be read as a forecast of whether or where a film grows. Each surface is one small, ideal patch, which is taken to stay as it is. A rate is that of the most reactive site that was found, however scarce, so a face with few such sites can seem as reactive as one with many. Steps, grain boundaries, dirt, later reactions, the precursor's decomposition in the gas and the growth of nuclei are left out, so a ratio of first steps' rates isn't a film's selectivity. This method's transition states missed our check against measurements: r²SCAN+rVV10 put 18 of 19, mostly of small molecules on silicon and metals, lower against the gas than experiments do, and was off by 0.38 eV on average (76% of their mean size, or 3.7 decades in a rate at 250 °C), and rev-vdW-DF2 by 0.30 eV (59%). A second check judged r²SCAN+rVV10's mean errors by pass marks that we fixed beforehand. Its measurements are mostly of small molecules, and its desorptions mostly of weakly bound ones, near 200 K. The 55 free-energy barriers to desorption from metals were 22% off, mostly too high, which passes, but is no better than guessing one value for all (rev-vdW-DF2 was 30% off, mostly too low, and misses). Without Au and Ag r²SCAN+rVV10's error is 32%, which would miss. The 31 on bare oxides and graphite were 18% off, which passes (rev-vdW-DF2 was 29% off, and misses). The 20 prefactors of desorption were 1.5 decades off, mostly too high, which only just passes, but is no better than guessing one value for all. The 16 free-energy barriers to a first reaction on metals were 26% off, mostly too low, which misses (rev-vdW-DF2 was 26% off, mostly too low, and misses). The 14 free-energy barriers to a layer's decomposition on metals were 51% off, mostly too high, which misses, and is no better than guessing one value for all (rev-vdW-DF2 was 50% off, and misses). The worst was four times too high, in a perfect layer that left its fragments no free site, and 3 more layers gave no value. The 10 chances that a precursor reacts at a collision were 4.2 decades off, too high in 8, which misses, and is no better than guessing one value for all (rev-vdW-DF2 was 4.0 decades off, too high in 8, and misses). About half of those references are our estimates from the dose that saturates a face, whereas the calculation is for its best site. The 12 chances that H₂ or CH₄ reacts at a collision with a metal were 1.6 decades off, too high in 12, which passes (rev-vdW-DF2 was 1.0 decades off, too high in 10, and passes). The 43 full layers' densities were 27% off, which misses. On metals the outcome was right for 42 of 43 molecules that react on heating, and 18 of 27 that leave whole, which misses. Another 5 of its slowest cases hadn't ended. No rate was checked for a precursor of Mo, Ru or Hf, on a native oxide, or for any precursor on a layer. The Si₃N₄ slab isn't in its lowest form. The values here count from the slab as it was prepared, unless they say otherwise.", "definitions": "Energies are electronic ones, in eV, with no zero-point term. A binding energy, a top and a reaction energy count from the surface and the molecule apart, and are negative where they lie lower. A reaction's top is its highest saddle, or what stands in for one, and its products may lie higher still. Its barrier is that top above the whole molecule's bound state, as it's given. No barrier was searched between that state and the gas or a path's start, so the desorption barrier is taken as the binding's size. A reaction's values are those of the site where its path was followed, and its product may lie lower at another. A table of the fastest reaction's rates takes each method's own fastest at each temperature. But on a layer each reaction's way in from the gas was followed too, and gives the top where it's the harder step. A layer's loss counts from the intact layer, with any co-reactant apart. It's that of one of the better-held molecules, so a weaker one may go sooner, and the last ones later. A method that has no value for it is given r²SCAN+rVV10's in the fates. Those and the uptakes are a freshly dosed layer's, before any co-reactant. A star marks what is bound to the surface, and ·H a molecule or ligand that has taken up a hydrogen.", "rates": {"about": "Rates are by transition-state theory, from each named method's energies on r²SCAN+rVV10's structures, with a value for each temperature. The spread is the range of the methods' logarithms. rev-vdW-DF2 and optB88-vdW are close kin, so their agreement shows little. Gases are ideal, with their translation, rigid rotation, symmetry number and spin. Calculated vibrations are r²SCAN+rVV10's harmonic ones, of the whole molecule and of the surface's light atoms that it engages. A small imaginary one counts as real, and any under 50 cm⁻¹ is raised to that. Estimated vibrations come from a rule of ours, which turns a gas's rigid motions into soft vibrations and is fitted to calculated ones, so their prefactors are only typical ones. On 919 calculated states, most of them outside that fit, it misses the free energy's thermal part by 12% on average (about 13-fold in a rate at 280 °C), and by far more with bulky ligands, so it's shifted to match a like calculated state where there is one. For a bulky precursor that is bonded or reacting on an insulator's layer, that shift instead comes from fits of ours to how tightly its structure is held, made on about 4,000 calculated states. With each face left out in turn, they miss those states' thermal part by 5% on average (about threefold in a rate at 250 °C). They're less sure in the most crowded states, and at a top that is no saddle. On a conductor's layer the same fits are used, and are less sure, since they were made on insulators. They're corrected there by half of their mean miss on the clean face, for that precursor or else for others. Every site is taken to cover 0.2 nm², to match the calculated one, to ignore its neighbours and to trap each molecule that strikes it while it's empty. Desorption follows from that by detailed balance. “At once” marks a constant over kT/h, about 10¹³ s⁻¹, where this theory fails and no spread is given. A reaction's rate is how fast an unreacted site is converted for good, if that were its only reaction. A product can fall back until its by-product leaves, or until a further step uses it up, which is assumed to take a second. Only the time that a site spends unreacted is counted, so a rate can exceed that step's. A reaction with no barrier, whose product lies below the bound molecule, is taken straight from the gas, with no wait as that molecule, so its rate is an upper limit. A layer's group that leaves as a molecule counts as lost only once it's in the gas. An H atom that splits off an arriving molecule on a metal is assumed not to return. The rate includes the wait for a molecule, so it can't exceed the collisions, and methods that all reach that limit may still differ on the barrier. Tunnelling, other conformers and a weakly bound molecule's free gliding are left out, so the spread isn't the whole error. These are single steps on an ideal face, and not rates of growth.", "celsius": [150, 250, 350], "pressures_Pa": {"precursor": 10, "inhibitor": 100, "co-reactant": 100}}, "surfaces": {"W(110)": {"is": "bare W(110)", "work_function_eV": {"r²SCAN+rVV10": 4.99}}, "Si₃N₄": {"is": "amorphous Si₃N₄ with 4.3 NH₂ and 4.3 NH per nm²", "note": "This is one patch of 1.2 nm² of one glass, whose sites differ from each other and from other patches'. Its top has tetrahedra that share an edge, which may be unusually reactive.", "slab's_band_edges_from_the_vacuum_eV": {"r²SCAN+rVV10": {"highest_filled": -4.53, "lowest_empty": -0.76}, "HSE06-D3(BJ)": {"highest_filled": -5.15, "lowest_empty": -0.75}}}}, "precursor_on_the_clean_surfaces": {"W(110)": {"cell": "1.13 nm², 64 atoms before the gas, 3×3 k-points and 540 eV", "doubts": ["Some of these results are doubtful; see the notes after them."], "whole_molecule": "No adsorbed state in which it stays whole is given.", "fastest_reaction_by_r²SCAN+rVV10_at_250_C": {"equation": "Hf(NO₃)₄ → HfN₃O₁₀* + O* + NO*, in which further bonds part too", "doubts": ["Some of these results are doubtful; see the notes after them."], "sort": "scission of its N–O bond", "bader_charge_of_the_gas's_atoms_at_its_end_e": -3.96, "reaction_energy_eV": {"r²SCAN+rVV10": -11.21, "rev-vdW-DF2": -10.42, "optB88-vdW": -10.83, "spread": "0.79 eV (7%)"}, "vibrations": "calculated", "notes_on_the_results": {"doubts": ["No barrier was found on the path to its product, so its rate is an upper limit.", "Bonds other than its own changed too, and the energies include that."]}}, "log10_rate_of_the_fastest_reaction_per_site_per_second": {"r²SCAN+rVV10": [4.1, 4.0, 4.0], "rev-vdW-DF2": [4.1, 4.0, 4.0], "optB88-vdW": [4.1, 4.0, 4.0], "spread": [0.0, 0.0, 0.0]}, "notes_on_the_results": {"doubts": ["No bound state of the whole molecule was found, as the poses that DFT relaxed reacted.", "The search for poses also met a reacted state (Hf(NO₃)₄ → HfN₃O₇* + NO* + O* + O* + O* + O*) at about -26.1 eV in r²SCAN+rVV10, below the bound molecule and every product on the surface that is given. No path to it is given, so the molecule may be held more firmly than these values and rates suggest."]}}, "Si₃N₄": {"cell": "1.16 nm², 105 atoms before the gas, 1×1 k-points and 540 eV", "whole_molecule": {"held_by": "1 bond between its Hf and the face's N and 4 hydrogen bonds between its O and the face's H", "shortest_distances_Å": {"its Hf to the face's N": 2.28, "its O to the face's H": 2.08}, "its_most_stretched_bond": "Hf–O, by 6%", "bader_charge_of_the_bound_molecule_e": -0.22, "binding_energy_eV": {"r²SCAN+rVV10": -1.89, "rev-vdW-DF2": -1.59, "optB88-vdW": -1.9, "HSE06-D3(BJ)": -1.85, "ωB97M-V": -1.97, "spread": "0.38 eV (20%)"}, "vibrations": "calculated", "desorption": {"log10_prefactor_per_second_at_250_C": 19.7, "log10_rate_constant_per_second": {"r²SCAN+rVV10": [-1.4, 2.7, 5.4], "rev-vdW-DF2": [2.2, 5.5, 7.8], "optB88-vdW": [-1.5, 2.6, 5.3], "HSE06-D3(BJ)": [-1.0, 3.0, 5.7], "ωB97M-V": [-2.4, 1.9, 4.7], "spread": [4.6, 3.6, 3.1]}}}, "fastest_reaction_by_r²SCAN+rVV10_at_250_C": {"equation": "N–H* + Hf(NO₃)₄ → N–Hf(NO₃)₃* + HNO₃", "doubts": ["Some of these results are doubtful; see the notes after them."], "sort": "exchange of its NO₃ with the face's N–H", "lengths_at_its_top_Å": {"N–H, parting": 1.46, "H–O, forming": 1.1, "Hf–N, forming": 2.18}, "barrier_eV": {"rev-vdW-DF2": 1.03, "optB88-vdW": 1.08, "HSE06-D3(BJ)": 1.06, "ωB97M-V": 1.18}, "top_eV": {"rev-vdW-DF2": -0.56, "optB88-vdW": -0.82, "HSE06-D3(BJ)": -0.79, "ωB97M-V": -0.79}, "reaction_energy_with_the_by_product_in_the_gas_eV": {"r²SCAN+rVV10": -0.31, "rev-vdW-DF2": -0.24, "optB88-vdW": -0.39, "HSE06-D3(BJ)": -0.47, "ωB97M-V": -0.38, "spread": "0.23 eV (74%)"}, "desorption_barrier_of_the_by_product_eV": {"r²SCAN+rVV10": 0.54, "rev-vdW-DF2": 0.4, "optB88-vdW": 0.52, "HSE06-D3(BJ)": 0.42, "ωB97M-V": 0.53, "spread": "0.14 eV (26%)"}, "vibrations": "calculated", "log10_prefactor_per_second_at_250_C": 12.2, "notes_on_the_results": {"doubts": ["On its path the molecule comes near its periodic image, so the values include that contact."]}}, "log10_rate_of_the_fastest_reaction_per_site_per_second": {"r²SCAN+rVV10": [-0.8, 2.0], "rev-vdW-DF2": [0.6, 1.3, 0.6], "optB88-vdW": [-0.2, 2.6], "HSE06-D3(BJ)": [0.2, 2.5, 2.4], "ωB97M-V": [-1.3, 1.4]}}}, "inhibitor_on_the_clean_surfaces": {"W(110)": {"cell": "1.13 nm², 64 atoms before the gas, 3×3 k-points and 510 eV", "whole_molecule": {"held_by": "2 bonds between its S and the face's W", "shortest_distances_Å": {"its S to the face's W": 2.42}, "bader_charge_of_the_bound_molecule_e": -0.22, "binding_energy_eV": {"r²SCAN+rVV10": -2.16, "rev-vdW-DF2": -1.87, "optB88-vdW": -1.83, "spread": "0.33 eV (15%)"}, "vibrations": "calculated", "desorption": {"log10_prefactor_per_second_at_250_C": 18.3, "log10_rate_constant_per_second": {"r²SCAN+rVV10": [-6.5, -1.8, 1.4], "rev-vdW-DF2": [-3.0, 1.1, 3.8], "optB88-vdW": [-2.5, 1.5, 4.2], "spread": [4.0, 3.3, 2.8]}}}, "fastest_reaction_by_r²SCAN+rVV10_at_250_C": {"equation": "BuSH → SBu* + H*, by S–H scission", "doubts": ["Some of these results are doubtful; see the notes after them."], "sort": "scission of its S–H bond", "bader_charge_of_the_gas's_atoms_at_its_end_e": -1.09, "vibrations": "calculated", "notes_on_the_results": {"doubts": ["No barrier was found on the path to its product, so its rate is an upper limit."]}}, "log10_rate_of_the_fastest_reaction_per_site_per_second": {"r²SCAN+rVV10": [5.4, 5.4, 5.3], "rev-vdW-DF2": [5.4, 5.4, 5.3], "optB88-vdW": [5.4, 5.4, 5.3], "spread": [0.0, 0.0, 0.0]}, "other_reactions": [{"equation": "BuSH → C₄H₉* + S* + H*, in which further bonds part too", "doubts": ["Some of these results are doubtful; see the notes after them."], "notes_on_the_results": {"doubts": ["Bonds other than its own changed too, and the energies include that.", "A path with a saddle 0.62 eV lower was passed over, for its poorer product or its other stages.", "Its reaction energy is that of a lower form of the product, to which no way was calculated."]}}]}, "Si₃N₄": {"cell": "1.16 nm², 105 atoms before the gas, 1×1 k-points and 510 eV", "whole_molecule": {"held_by": "1 hydrogen bond between its H and the face's N and 1 hydrogen bond between its S and the face's H", "shortest_distances_Å": {"its H to the face's N": 2.03, "its S to the face's H": 2.5}, "bader_charge_of_the_bound_molecule_e": -0.04, "binding_energy_eV": {"r²SCAN+rVV10": -0.77, "rev-vdW-DF2": -0.71, "optB88-vdW": -0.87, "HSE06-D3(BJ)": -0.88, "ωB97M-V": -0.77, "spread": "0.17 eV (22%)"}, "vibrations": "calculated", "desorption": {"log10_prefactor_per_second_at_250_C": 17.4, "log10_rate_constant_per_second": {"r²SCAN+rVV10": [9.4, 10.9, 11.9], "rev-vdW-DF2": [10.1, 11.5, 12.4], "optB88-vdW": [8.2, 9.9, 11.1], "HSE06-D3(BJ)": [8.0, 9.8, 11.0], "ωB97M-V": [9.4, 10.9, 11.9], "spread": [2.1, 1.4]}}}, "fastest_reaction_by_r²SCAN+rVV10_at_250_C": {"equation": "NH₂* + BuSH → SBu* + NH₃", "sort": "condensation of its S–H with the face's N–H group", "lengths_at_its_top_Å": {"S–H, parting": 2.42, "H–N, forming": 1.02, "Si–S, forming": 2.84}, "barrier_eV": {"r²SCAN+rVV10": 1.05, "rev-vdW-DF2": 0.96, "optB88-vdW": 1.01, "HSE06-D3(BJ)": 1.03, "ωB97M-V": 1.07, "spread": "0.11 eV (10%)"}, "top_eV": {"r²SCAN+rVV10": 0.28, "rev-vdW-DF2": 0.25, "optB88-vdW": 0.14, "HSE06-D3(BJ)": 0.14, "ωB97M-V": 0.3, "spread": "0.16 eV (57%)"}, "reaction_energy_with_the_by_product_in_the_gas_eV": {"r²SCAN+rVV10": -0.19, "rev-vdW-DF2": -0.22, "optB88-vdW": -0.29, "HSE06-D3(BJ)": -0.34, "ωB97M-V": -0.2, "spread": "0.15 eV (79%)"}, "the_same_with_the_product_settled_to_a_lower_form_which_the_rates_do_not_use_eV": {"r²SCAN+rVV10": -0.32, "rev-vdW-DF2": -0.33, "optB88-vdW": -0.42, "HSE06-D3(BJ)": -0.46, "ωB97M-V": -0.36, "spread": "0.14 eV (44%)"}, "desorption_barrier_of_the_by_product_eV": {"r²SCAN+rVV10": 0.54, "rev-vdW-DF2": 0.51, "optB88-vdW": 0.57, "HSE06-D3(BJ)": 0.56, "ωB97M-V": 0.55, "spread": "0.06 eV (11%)"}, "vibrations": "calculated", "log10_prefactor_per_second_at_250_C": 11.6}, "log10_rate_of_the_fastest_reaction_per_site_per_second": {"r²SCAN+rVV10": [-5.6, -4.7, -4.0], "rev-vdW-DF2": [-5.3, -4.4, -3.8], "optB88-vdW": [-4.0, -3.3, -2.9], "HSE06-D3(BJ)": [-4.0, -3.4, -2.9], "ωB97M-V": [-5.8, -4.8, -4.1], "spread": [1.8, 1.5, 1.2]}, "other_reactions": [{"equation": "BuSH → SBu* + H*, by S–H scission, opening one of the face's Si–N bonds", "notes_on_the_results": {"doubts": ["At 250 °C its product mostly falls back."]}}]}}, "inhibitor_layers": {"W(110)": {"form": "a layer of C₄H₉S from BuSH, held by S–W bonds (BuSH → C₄H₉S* + ½ H₂)", "molecules_in_the_cell": 9, "molecules_per_nm2": 6.1, "height_Å": 8.1, "bonds_to_the_face": {"S–W": {"for_each_molecule": 2.9, "mean_Å": 2.48}}, "share_of_the_face_hidden_from_above": 0.99, "widest_opening_from_above_Å": 0.4, "widest_opening_with_one_missing_Å": 3.0, "energy_of_adding_the_first_eV": {"r²SCAN+rVV10": -2.84, "rev-vdW-DF2": -2.58, "optB88-vdW": -2.56, "spread": "0.28 eV (10%)"}, "loss_by_heat": {"equation": "C₄H₉S* → C₄H₉* + S*", "doubts": ["Some of these results are doubtful; see the notes after them."], "vibrations": "calculated and estimated", "notes_on_the_results": {"doubts": ["By r²SCAN+rVV10 at 250 °C its product mostly falls back, so its rate of crossing is an upper limit on its decomposing by this path.", "In C₄H₉S* → C₄H₉* + S* nothing was followed to the gas. Its products were reached by no joined path, and may still lie far above their lowest places. So the molecule may decompose nearly as fast as it crosses that top.", "Its reaction energy is that of a lower form of the product, to which no way was calculated.", "The layer is crowded, in that its weakest molecule gains 0.6 eV less than a lone one in r²SCAN+rVV10. Any one molecule's loss can relieve that, so a fast loss may only thin the layer."]}}, "loss_by_H₂O": {"equation": "C₄H₉S* + H₂O → BuSH + OH*", "doubts": ["Some of these results are doubtful; see the notes after them."], "note": "In r²SCAN+rVV10 its top is crossed far faster than this, and the rate is set by the escape of what leaves.", "vibrations": "calculated", "notes_on_the_results": {"doubts": ["This is of H₂O's binding. The face has rearranged under the bound molecule, in that 1 of its W–S bonds parted. The binding includes that, and no barrier to it was searched for.", "The layer is crowded, in that its weakest molecule gains 0.6 eV less than a lone one in r²SCAN+rVV10. Any one molecule's loss can relieve that, so a fast loss may only thin the layer."]}}}, "Si₃N₄": {"height_Å": 4.0, "bonds_to_the_face": {"S–Si": {"for_each_molecule": 1.0, "mean_Å": 2.16}}, "share_of_the_face_hidden_from_above": 0.75, "widest_opening_with_one_missing_Å": 5.9, "face's_protons_left_in_the_cell": {"N–H": 9}, "energy_of_adding_the_first_eV": {"r²SCAN+rVV10": -0.42, "rev-vdW-DF2": -0.42, "optB88-vdW": -0.54, "HSE06-D3(BJ)": -0.61, "ωB97M-V": -0.45, "spread": "0.19 eV (45%)"}, "notes_on_the_results": {"doubts": ["By r²SCAN+rVV10 this form wouldn't be taken up in 100 s at 100 Pa and then stay for a second, between 100 and 300 °C, so the layer may not form."]}}}, "precursor_on_a_full_layer": {"W(110)": {"note": "These take the layer as given, though r²SCAN+rVV10 doesn't show it to stay at 150 or 250 or 350 °C.", "cell": "1.48 nm², with 210 atoms in the slab and its layer, 2×2 k-points and a cutoff of 540 eV", "doubts": ["Some of these results are doubtful; see the notes after them."], "whole_molecule": {"held_by": "the charge that it has traded with the surface, with no bond or hydrogen bond, going by distances", "shortest_distances_Å": {"its O to an inhibitor's H": 2.54}, "height_of_its_Hf_above_the_undisturbed_layer's_highest_heavy_atom_Å": 3.8, "bader_charge_of_the_bound_molecule_e": -0.43, "binding_energy_eV": {"r²SCAN+rVV10": -0.85, "rev-vdW-DF2": -0.83, "optB88-vdW": -1.05, "spread": "0.22 eV (26%)"}, "vibrations": "estimated", "desorption": {"log10_prefactor_per_second_at_250_C": 17.7, "log10_rate_constant_per_second": {"r²SCAN+rVV10": [8.8, 10.5, 11.7], "rev-vdW-DF2": [9.1, 10.8, 11.9], "optB88-vdW": [6.5, 8.7, 10.1], "spread": [2.6, 2.1, 1.8]}}}, "fastest_reaction_by_r²SCAN+rVV10_at_250_C": {"doubts": ["Its top is a structure with the precursor's bonds to the surface held as at the start of the learned potential's path, which was the highest point on its way in.", "Its way in between the inhibitors wasn't followed all the way from the gas, and may have a higher point.", "Some of these results are doubtful; see the notes after them."], "sort": "scission of its N–O bond", "barrier_eV": {"r²SCAN+rVV10": 1.39, "rev-vdW-DF2": 2.35, "optB88-vdW": 2.15, "spread": "0.96 eV (69%)"}, "top_eV": {"r²SCAN+rVV10": 0.54, "rev-vdW-DF2": 1.53, "optB88-vdW": 1.1, "spread": "0.99 eV (183%)"}, "reaction_energy_eV": {"r²SCAN+rVV10": -6.29, "rev-vdW-DF2": -4.98, "optB88-vdW": -5.46, "spread": "1.31 eV (21%)"}, "vibrations": "estimated", "log10_prefactor_per_second_at_250_C": 7.4, "notes_on_the_results": {"doubts": ["A constrained structure stands in for its transition state, so its rate is rough.", "The search moved inhibitors by up to 1.6 Å across the face, and the energies include that. No barrier to those moves was calculated, so the layer may block more than this shows.", "Other bonds changed too, or an inhibitor was pushed up, and the energies include that."]}}, "log10_rate_of_the_fastest_reaction_per_site_per_second": {"r²SCAN+rVV10": [-13.1, -11.8, -11.0], "rev-vdW-DF2": [-24.8, -21.3, -18.9], "optB88-vdW": [-19.8, -17.2, -15.5], "spread": [11.7, 9.5, 7.9]}, "notes_on_the_results": {"doubts": ["The bound precursor is partly or wholly an ion, with no bond to the face or the layer. Such ions repel, so this binding holds only for about one to a cell, and doesn't show that they would fill the sites. No hybrid checked that transfer of charge, which semilocal functionals tend to overstate."]}}, "Si₃N₄": "It wasn't calculated, since this layer isn't shown to stay at any of these temperatures, by any of the methods."}, "precursor_on_a_layer_with_one_molecule_missing": {"W(110)": {"note": "These take the layer as given, though r²SCAN+rVV10 doesn't show it to stay at 150 or 250 or 350 °C.", "cell": "1.48 nm², with 196 atoms in the slab and its layer, 2×2 k-points and a cutoff of 540 eV", "doubts": ["Some of these results are doubtful; see the notes after them."], "whole_molecule": {"held_by": "the charge that it has traded with the surface, with no bond or hydrogen bond, going by distances", "shortest_distances_Å": {"its O to an inhibitor's H": 2.49}, "height_of_its_Hf_above_the_undisturbed_layer's_highest_heavy_atom_Å": 2.0, "bader_charge_of_the_bound_molecule_e": -0.58, "binding_energy_eV": {"rev-vdW-DF2": -1.0, "optB88-vdW": -1.34}, "vibrations": "estimated", "desorption": {"log10_prefactor_per_second_at_250_C": 17.7, "log10_rate_constant_per_second": {"r²SCAN+rVV10": [5.8, 8.1, 9.6], "rev-vdW-DF2": [7.1, 9.1, 10.5], "optB88-vdW": [3.0, 5.8, 7.7], "spread": [4.1, 3.3, 2.8]}}}, "fastest_reaction_by_r²SCAN+rVV10_at_250_C": {"doubts": ["Its top is a structure with the whole precursor held where its way in between the inhibitors was hardest in the learned potential.", "Some of these results are doubtful; see the notes after them."], "sort": "scission of its N–O bond", "reaction_energy_eV": {"r²SCAN+rVV10": -11.17, "rev-vdW-DF2": -9.85, "optB88-vdW": -10.47, "spread": "1.32 eV (12%)"}, "vibrations": "estimated", "log10_prefactor_per_second_at_250_C": 9.9, "notes_on_the_results": {"doubts": ["A constrained structure stands in for its transition state, so its rate is rough.", "The search met a form of the layer that lies 0.20 eV below the one that it was given, and its energies count from that.", "The search moved inhibitors by up to 1.8 Å across the face, and the energies include that. No barrier to those moves was calculated, so the layer may block more than this shows.", "Other bonds changed too, or an inhibitor was pushed up, and the energies include that."]}}, "log10_rate_of_the_fastest_reaction_per_site_per_second": {"r²SCAN+rVV10": [4.1, 3.9, 3.0], "rev-vdW-DF2": [0.4, -0.4, -1.0], "optB88-vdW": [4.1, 4.0, 3.5], "spread": [3.7, 4.4, 4.5]}, "other_reactions": [{"doubts": ["Some of these results are doubtful; see the notes after them."], "notes_on_the_results": {"doubts": ["Its top is a constrained structure, and no saddle.", "Its top is a structure with the whole precursor held where its way in between the inhibitors was hardest in the learned potential. That top, and so the barrier, are those of getting in between the inhibitors, and not of the change in bonds.", "In the learned potential its products didn't keep the equation's bonds while they lay together on the surface, so only their energy apart is given.", "The search met a form of the layer that lies 0.20 eV below the one that it was given, and its energies count from that.", "Other bonds changed too, or an inhibitor was pushed up, and the energies include that."]}}], "notes_on_the_results": {"doubts": ["The bound precursor is partly or wholly an ion, with no bond to the face or the layer. Such ions repel, so this binding holds only for about one to a cell, and doesn't show that they would fill the sites. No hybrid checked that transfer of charge, which semilocal functionals tend to overstate.", "The search met a form of the layer that lies 0.20 eV below the one that it was given, and its energies count from that."]}}, "Si₃N₄": "It wasn't calculated, since this layer isn't shown to stay at any of these temperatures, by any of the methods."}, "comparison": {"about": "These are calculated steps on ideal slabs, and no forecast of whether or where a film grows, even where the methods agree. A rule that we built on such steps called 22 of 50 published cases of selective deposition rightly (44%), where always saying “no selectivity” gets 25. What follows comes from the same states as the rates above. The precursor's uptake is how often an empty site gains it for at least a second. Where the bound molecule stays that long, every collision is assumed to count, less any that a calculated saddle before that state turns back. Otherwise it's the collisions times the chance of its likeliest reaction that leaves its central atom there. It has a range where a product can fall back or carry that atom off, or where the whole molecule, if it ignored its neighbours, would fill most sites but leaves within a second, as the further step that uses that state up takes a second or no time. Where r²SCAN+rVV10 has a by-product leave within that second, its calculated exit is the further step, and gives no range. By our own criterion the inhibitor stays where a lone molecule takes the layer's form within 100 s at 100 Pa, and then can't return to the gas within a second. A form that loses an H to a metal, or an acidic one to a bare metallic nitride's N or a metal's adsorbed O (whose hop to the metal is assumed), stays instead unless it's over 0.2 eV uphill in free energy, with that H adsorbed or gone as H₂ at 0.1 Pa, and always where we lack the H's energy. The layer is then taken to be complete, unless heat removes one of its molecules, or takes one over the top of a scission on a metal (other than a β hydrogen's), within a second, which may only thin it, and the precursor then has no rate. Nor has it where a form that wouldn't last crosses such a top, or loses one of two fragments other than H, sooner than it returns to the gas. Otherwise, where no form stays the surface is taken to be clean, though a few molecules may still break there, and where only another form does, whose layer wasn't calculated, the precursor has no rate. A layer is full by our own cut-off on what a further molecule gains, and a missing molecule's site is as it was before the inhibitor came. Further bonds, cross-links and reactions of a molecule's leftover ligands are left out, and only a few sorts of loss were searched. A form that has given off a by-product is assumed not to return, though on a hydroxylated oxide it might, by taking a neighbouring OH's proton.", "the_inhibitor's_fate": {"W(110)": {"r²SCAN+rVV10": ["thins or decomposes", "thins or decomposes", "thins or decomposes"], "rev-vdW-DF2": ["thins or decomposes", "thins or decomposes", "thins or decomposes"], "optB88-vdW": ["thins or decomposes", "thins or decomposes", "thins or decomposes"]}, "Si₃N₄": {"r²SCAN+rVV10": ["reacts too slowly to stay", "reacts too slowly to stay", "reacts too slowly to stay"], "rev-vdW-DF2": ["reacts too slowly to stay", "reacts too slowly to stay", "reacts too slowly to stay"], "optB88-vdW": ["reacts too slowly to stay", "reacts too slowly to stay", "reacts too slowly to stay"], "HSE06-D3(BJ)": ["reacts too slowly to stay", "reacts too slowly to stay", "reacts too slowly to stay"], "ωB97M-V": ["reacts too slowly to stay", "reacts too slowly to stay", "reacts too slowly to stay"]}}, "log10_of_the_precursor's_uptake_on_W(110)_over_that_on_Si₃N₄": {"without the inhibitor": {"r²SCAN+rVV10": [0.0, 0.7], "rev-vdW-DF2": ["0.0 to 1.6", 2.7, 3.4], "optB88-vdW": [0.0, 0.5, 1.4]}}, "at_250_C": {"without the inhibitor": "By r²SCAN+rVV10, on W(110) the precursor is taken up by reacting (Hf(NO₃)₄ → HfN₃O₁₀* + O* + NO*, in which further bonds part too), at about 10^4 s⁻¹. On W(110) DFT didn't search for a barrier on the way to that path's start, so the rate may be too high. On Si₃N₄ the precursor is taken up by reacting (N–H* + Hf(NO₃)₄ → N–Hf(NO₃)₃* + HNO₃), at about 10^3 s⁻¹. On Si₃N₄ that uptake is an empty site's, but most sites hold the whole molecule, and so react at about 10^2 s⁻¹. Its calculated uptake is within tenfold on the two by r²SCAN+rVV10 and optB88-vdW, but at least tenfold faster on W(110) by rev-vdW-DF2. It's over 1 s⁻¹ on both by all 3 methods."}}, "run_times": {"about": "Measured hours of all the calculations that this pair draws on, most of which other records share. A card is a GPU.", "programs": ["dft", "dft", "PET-MAD-S 1.6.0", "dft-python", "simple-dftd3 1.7"], "r²SCAN+rVV10": {"core_hours": 1762.58, "card_hours": 0.11}, "rev-vdW-DF2": {"core_hours": 268.47}, "optB88-vdW": {"core_hours": 256.79}, "HSE06-D3(BJ)": {"core_hours": 5.01, "card_hours": 0.08}, "ωB97M-V": {"core_hours": 3.14, "card_hours": 0.17}, "searches, and other runs": {"core_hours": 695.81, "card_hours": 0.23}}}